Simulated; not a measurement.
{"formula": "HgInSeBr", "space_group": "P3m1", "property": "effective masses", "method": {"name": "r²SCAN+rVV10 without spin–orbit coupling or phonons, as the bare bands' conductivity masses, averaged over each edge's carriers at 300 K", "program": "The DFT code and BoltzTraP2 26.3.1", "known_error": "In our tests against HSE06 with spin–orbit coupling, r²SCAN's mean masses were 8% off for the electrons of 12 semiconductors and 13% off for the holes of nine, which were mostly too light."}, "notes": ["A carrier's mass is the harmonic mean over directions.", "The distance to the next band is the least at one k-point, among the states within 0.1 eV of the edge.", "Spin–orbit coupling on its heavy atoms can change the masses markedly.", "Coordinates of k are in the reciprocal axes of the conventional cell.", "The remaining notes are on the crystal's structure and ground state.", "The gap in r²SCAN+rVV10 is typically 20 to 30% too narrow, by our tests."], "structure": {"cell": {"a": 4.011, "c": 8.602}, "sites": [["Hg", "1a", 0, 0, 0], ["In", "1a", 0, 0, 0.3082], ["Se", "1b", "1/3", "2/3", 0.4532], ["Br", "1c", "2/3", "1/3", 0.8078]], "relaxed_in": "r²SCAN+rVV10", "starting_structure": "a calculated one from the Alexandria database"}, "values": {"electron_mass_mₑ": 0.18, "electron_masses_by_direction_mₑ": {"in the ab plane": 0.19, "along c": 0.16}, "electron_density_of_states_mass_mₑ": 0.17, "effective_density_of_conduction_states_at_300_K_per_cm3": 1.8e+18, "conduction_bottom_at": "A", "distance_to_the_next_conduction_band_eV": 2.28, "hole_mass_mₑ": 0.55, "hole_masses_by_direction_mₑ": {"in the ab plane": 3.2, "along c": 0.21}, "hole_density_of_states_mass_mₑ": 2.1, "effective_density_of_valence_states_at_300_K_per_cm3": 7.8e+19, "valence_top_at": "near k = (0.05, 0.02, 0.5)", "distance_to_the_next_valence_band_eV": 0.67}, "ground_state": {"method": "r²SCAN+rVV10", "program": "dft", "energy_above_hull_meV_per_atom": 61, "magnetic_order": "none"}, "run_times": {"this_property": ["r²SCAN+rVV10 single point with band energies, 7 runs (4 atoms, 72 k-points): from 5 s (bands at 1 k-point) to 20 s (bands at 320 k-points) on 4 vCPUs (Intel Xeon), summing to 89 s.", "BoltzTraP2, band interpolation and Boltzmann transport (4 atoms, 2 bands, 509 irreducible k-points): 37 s on 4 vCPUs (AMD EPYC).", "Together these used 8.4 vCPU-minutes."]}}